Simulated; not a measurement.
{"formula": "Y2NiRuGa4", "space_group": "Amm2", "property": "relaxed structure and formation energy", "method": {"name": "r²SCAN", "program": "dft", "known_error": "On alloys and other crystals with few anions or none in our tests, it missed measured formation enthalpies by 0.05 eV per atom and volumes by 1.5% on average. Its competing phases and elements may have used any of our builds. Put on one zero, their energies agreed within 0.13 meV per atom in nine of ten, but about one magnetic run in fifty ended in another state."}, "notes": ["A learned potential took the relaxation's first steps, and DFT finished it. No distortion of lower symmetry was looked for, except any that an order of spins or orbitals brings, so the crystal may be unstable against one.", "The hull is built from a list of measured and predicted phases of these elements, in the same method. Most of those were relaxed by a learned potential and then loosely by DFT, which in a few left the potential's cell as it was.", "In our tests the cohesive energies of 22 transition metals missed by 0.4 eV per atom on average, and a compound carries its elements' errors in proportion.", "The states at the Fermi level are averaged over about 0.1 eV.", "A label such as Y1 counts that element's sites, in the structure's order.", "Our list of phases has no other structure of this formula, so none was compared."], "structure": {"cell": {"a": 6.817, "b": 4.111, "c": 10.148}, "sites": [["Y", "2a", 0, 0, 0], ["Y", "2b", 0.5, 0, 0.1396], ["Ni", "2a", 0, 0, 0.2806], ["Ru", "2b", 0.5, 0, 0.8596], ["Ga", "4c", 0.1867, 0, 0.7167], ["Ga", "4c", 0.2959, 0, 0.4216]], "relaxed_in": "r²SCAN", "before_relaxation": {"source": "a calculated one from the Open Quantum Materials Database", "space_group": "Amm2", "cell": {"a": 6.795, "b": 4.198, "c": 10.069}, "sites": [["Y", "2a", 0, 0, 0], ["Y", "2b", 0.5, 0, 0.1521], ["Ni", "2a", 0, 0, 0.2837], ["Ru", "2b", 0.5, 0, 0.8691], ["Ga", "4c", 0.1877, 0, 0.7159], ["Ga", "4c", 0.2978, 0, 0.4355]]}}, "values": {"formation_energy_eV_per_atom": -0.644, "energy_above_hull_meV_per_atom": 30, "cohesive_energy_eV_per_atom": 4.46, "band_gap_eV": 0.0, "states_at_fermi_level_per_eV_per_atom": 0.67, "unenhanced_sommerfeld_coefficient_mJ_per_K2_per_mol_of_atoms": 1.58, "density_g_per_cm3": 7.2, "volume_Å3_per_atom": 17.77, "magnetic_order": "none", "dimensions_of_bonding": 3, "is_polar": true, "nearest_neighbours_Å": {"Ni–Ga": 2.47, "Ru–Ga": 2.56, "Y–Ru": 2.84, "Y–Ni": 2.85}, "neighbours": {"Y1": "3 Ni (1 at 2.85 and 2 at 3.03 Å), 10 Ga (4 at 2.99, 2 at 3.14 and 4 at 3.27 Å), 2 Y at 3.69 Å and 2 Ru at 3.69 Å", "Y2": "3 Ru (1 at 2.84 and 2 at 3.03 Å), 10 Ga (4 at 3.07, 2 at 3.18 and 4 at 3.32 Å), 2 Y at 3.69 Å and 2 Ni at 3.70 Å", "Ni": "6 Ga (2 at 2.47 and 4 at 2.50 Å) and 3 Y (1 at 2.85 and 2 at 3.03 Å)", "Ru": "6 Ga (4 at 2.56 and 2 at 2.58 Å) and 3 Y (1 at 2.84 and 2 at 3.03 Å)", "Ga1": "2 Ni at 2.50 Å, 4 Ga (1 at 2.55, 2 at 3.02 and 1 at 3.09 Å), 1 Ru at 2.58 Å and 5 Y (2 at 3.07, 1 at 3.14 and 2 at 3.27 Å)", "Ga2": "1 Ni at 2.47 Å, 2 Ru at 2.56 Å, 4 Ga (1 at 2.78, 2 at 3.02 and 1 at 3.09 Å) and 5 Y (2 at 2.99, 1 at 3.18 and 2 at 3.32 Å)"}, "lowest_mixture_of_other_formulas": [{"formula": "YNiGa2", "space_group": "Cmmm", "share_of_atoms": 0.5, "formation_energy_eV_per_atom": -0.708, "structure_is_by_analogy": true}, {"formula": "Y8Ru11Ga21", "space_group": "C222", "share_of_atoms": 0.312, "formation_energy_eV_per_atom": -0.613, "structure_is_by_analogy": true}, {"formula": "Y2RuGa3", "space_group": "P6_3/mmc", "share_of_atoms": 0.141, "formation_energy_eV_per_atom": -0.711, "structure_is_from": "Alexandria"}, {"formula": "YRuGa", "space_group": "Pnma", "share_of_atoms": 0.047, "formation_energy_eV_per_atom": -0.606, "structure_is_from": "OQMD"}], "energy_above_that_mixture_meV_per_atom": 30}, "notes_on_the_results": {"notes": ["The formation energy is relative to hcp Y (ferromagnetic in r²SCAN, unlike the real metal; the moments lower that metal by about 40 meV per Y atom), ferromagnetic fcc Ni, hcp Ru and α-Ga.", "The YNiGa₂ in the mixture lies 14 meV per atom below a measured form, which is in space group Cmcm (COD 1523101).", "No lower state came from starting with parallel or opposed spins."]}, "run_times": {"relaxation_and_ground_state": ["The learned potential PET-OMat, first guess at the structure, which DFT may not use (8 atoms): 7 s on 4 vCPUs (AMD EPYC).", "r²SCAN single point, 8 runs (8 atoms): from 11 s (300 k-points, light settings) to 33 s (600 k-points) on 4 vCPUs (AMD EPYC), summing to 2.8 min.", "r²SCAN single point, 4 runs (16 atoms, spin-polarised, light settings): from 19 s (120 k-points) to 29 s (150 k-points) on 16 vCPUs (AMD EPYC), summing to 96 s.", "r²SCAN relaxation (8 atoms, 300 k-points, 6 steps): 14 s on 16 vCPUs (AMD EPYC).", "r²SCAN single point with band energies (8 atoms, 320 k-points, bands at 286 k-points): 16 s on 16 vCPUs (AMD EPYC).", "Together these used 45 vCPU-minutes."]}}